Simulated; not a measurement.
{"formula": "C9H10N4O2", "space_group": "P-1", "property": "electric field gradients and quadrupole couplings", "method": {"name": "r²SCAN+rVV10", "program": "dft", "known_error": "In our tests on 74 crystals, 83 quadrupole couplings of various elements lay typically 10% from the measured ones, and within 25% four times in five, though small ones can be far off."}, "notes": ["The gradients are for atoms at rest. Vzz is the tensor's principal value of largest size. A coupling is the size of eQVzz/h, for the isotope's tabulated quadrupole moment Q (Stone, IAEA, INDC(NDS)-0833, 2021). A site's number counts its element's sites in the structure's order.", "Our tests had no ²H, and no ¹⁴N in a molecule. Where water or a CH₃, NH₃ or NH₄ group turns, a measured coupling is an average, and can be far smaller.", "The remaining notes are on the crystal's structure and ground state.", "In a crystal of molecules, the gap in r²SCAN+rVV10 was typically 35 to 45% narrower than by G₀W₀ in our tests."], "caution": "Some of these results are doubtful; see the notes after them.", "structure": {"cell": {"a": 4.463, "b": 10.051, "c": 11.313, "alpha": 107.52, "beta": 100.91, "gamma": 100.73}, "sites": [["C", "2i", 0.0085, 0.3523, 0.1229], ["C", "2i", 0.1191, 0.3563, 0.0148], ["C", "2i", 0.1631, 0.464, 0.2456], ["C", "2i", 0.1809, 0.6404, 0.66], ["C", "2i", 0.1934, 0.1974, 0.6282], ["C", "2i", 0.2448, 0.7569, 0.8866], ["C", "2i", 0.3414, 0.7517, 0.776], ["C", "2i", 0.3551, 0.1074, 0.6931], ["C", "2i", 0.4273, 0.318, 0.6137], ["H", "2i", 0.0358, 0.2429, 0.6825], ["H", "2i", 0.0468, 0.1295, 0.532], ["H", "2i", 0.182, 0.0271, 0.7091], ["H", "2i", 0.2551, 0.6351, 0.5732], ["H", "2i", 0.3105, 0.3684, 0.5515], ["H", "2i", 0.3635, 0.8435, 0.977], ["H", "2i", 0.398, 0.7249, 0.4309], ["H", "2i", 0.5173, 0.1749, 0.7863], ["H", "2i", 0.4932, 0.0516, 0.6343], ["H", "2i", 0.495, 0.5765, 0.1849], ["O", "2i", 0.2643, 0.0388, 0.1193], ["O", "2i", 0.2985, 0.1585, 0.3184], ["N", "2i", 0.0641, 0.463, 0.3511], ["N", "2i", 0.2236, 0.3673, 0.931], ["N", "2i", 0.391, 0.1411, 0.2201], ["N", "2i", 0.4085, 0.5713, 0.2609]], "relaxed_in": "r²SCAN+rVV10", "starting_structure": "a measured one from the Crystallography Open Database"}, "values": {"sites": {"C1": {"Vzz_1e21_V_per_m2": 1.26, "asymmetry": 0.8}, "C2": {"Vzz_1e21_V_per_m2": -3.54, "asymmetry": 0.02}, "C3": {"Vzz_1e21_V_per_m2": 2.53, "asymmetry": 0.23}, "C4": {"Vzz_1e21_V_per_m2": 4.11, "asymmetry": 0.53}, "C5": {"Vzz_1e21_V_per_m2": 0.72, "asymmetry": 0.81}, "C6": {"Vzz_1e21_V_per_m2": 4.13, "asymmetry": 0.24}, "C7": {"Vzz_1e21_V_per_m2": 2.63, "asymmetry": 0.7}, "C8": {"Vzz_1e21_V_per_m2": 0.68, "asymmetry": 0.48}, "C9": {"Vzz_1e21_V_per_m2": 3.56, "asymmetry": 0.04}, "H1": {"Vzz_1e21_V_per_m2": 2.73, "asymmetry": 0.02, "isotope": "2H", "quadrupole_coupling_size_MHz": 0.189, "highest_NQR_line_MHz": 0.143}, "H2": {"Vzz_1e21_V_per_m2": 2.74, "asymmetry": 0.03, "isotope": "2H", "quadrupole_coupling_size_MHz": 0.189, "highest_NQR_line_MHz": 0.143}, "H3": {"Vzz_1e21_V_per_m2": 2.74, "asymmetry": 0.03, "isotope": "2H", "quadrupole_coupling_size_MHz": 0.189, "highest_NQR_line_MHz": 0.143}, "H4": {"Vzz_1e21_V_per_m2": 2.69, "asymmetry": 0.02, "isotope": "2H", "quadrupole_coupling_size_MHz": 0.186, "highest_NQR_line_MHz": 0.141}, "H5": {"Vzz_1e21_V_per_m2": 2.67, "asymmetry": 0.07, "isotope": "2H", "quadrupole_coupling_size_MHz": 0.185, "highest_NQR_line_MHz": 0.142}, "H6": {"Vzz_1e21_V_per_m2": 2.76, "asymmetry": 0.04, "isotope": "2H", "quadrupole_coupling_size_MHz": 0.191, "highest_NQR_line_MHz": 0.145}, "H7": {"Vzz_1e21_V_per_m2": 2.71, "asymmetry": 0.05, "isotope": "2H", "quadrupole_coupling_size_MHz": 0.187, "highest_NQR_line_MHz": 0.143}, "H8": {"Vzz_1e21_V_per_m2": 2.82, "asymmetry": 0.04, "isotope": "2H", "quadrupole_coupling_size_MHz": 0.195, "highest_NQR_line_MHz": 0.148}, "H9": {"Vzz_1e21_V_per_m2": 2.78, "asymmetry": 0.03, "isotope": "2H", "quadrupole_coupling_size_MHz": 0.192, "highest_NQR_line_MHz": 0.145}, "H10": {"Vzz_1e21_V_per_m2": 3.21, "asymmetry": 0.2, "isotope": "2H", "quadrupole_coupling_size_MHz": 0.222, "highest_NQR_line_MHz": 0.177}, "O1": {"Vzz_1e21_V_per_m2": -21.9, "asymmetry": 0.71, "isotope": "17O", "quadrupole_coupling_size_MHz": 13.6, "highest_NQR_line_MHz": 3.77}, "O2": {"Vzz_1e21_V_per_m2": -21.9, "asymmetry": 0.75, "isotope": "17O", "quadrupole_coupling_size_MHz": 13.5, "highest_NQR_line_MHz": 3.73}, "N1": {"Vzz_1e21_V_per_m2": -8.74, "asymmetry": 0.06, "Vzz_axis": "at 56° to its shortest bond (to C)", "isotope": "14N", "quadrupole_coupling_size_MHz": 4.32, "highest_NQR_line_MHz": 3.3}, "N2": {"Vzz_1e21_V_per_m2": -7.67, "asymmetry": 0.24, "Vzz_axis": "towards a neighbouring C", "isotope": "14N", "quadrupole_coupling_size_MHz": 3.79, "highest_NQR_line_MHz": 3.07}, "N3": {"Vzz_1e21_V_per_m2": -2.0, "asymmetry": 0.3, "Vzz_axis": "at 61° to its shortest bond (to O)", "isotope": "14N", "quadrupole_coupling_size_MHz": 0.989, "highest_NQR_line_MHz": 0.817}, "N4": {"Vzz_1e21_V_per_m2": -6.92, "asymmetry": 0.28, "Vzz_axis": "at 90° to the line to its nearest atom, an H", "isotope": "14N", "quadrupole_coupling_size_MHz": 3.42, "highest_NQR_line_MHz": 2.81}}}, "ground_state": {"method": "r²SCAN+rVV10", "program": "dft", "energy_above_hull_meV_per_atom": 335, "magnetic_order": "none"}, "notes_on_the_results": {"notes": ["By Löwdin's projections, N1's p orbital along the axis of Vzz holds 1.60 electrons, and the two across it 1.17 each on average; N2's p orbital along the axis of Vzz holds 1.48 electrons, and the two across it 1.12 each on average; N4's p orbital along the axis of Vzz holds 1.57 electrons, and the two across it 1.24 each on average. These counts move charge from anions to cations, so they compare only between sites with like neighbours, and to about 0.03 electron. In our tests such counts followed large changes of a gradient, but not always those of about 10%.", "Where the asymmetry is near 1, Vzz's sign and axis say little."]}, "run_times": {"this_property": ["r²SCAN+rVV10 single point with electric field gradients (50 atoms, 108 k-points): 30 s on 16 vCPUs (Intel Xeon).", "r²SCAN+rVV10 single point (50 atoms, 108 k-points): 35 s on 16 vCPUs (Intel Xeon).", "Together these used 17 vCPU-minutes."]}}